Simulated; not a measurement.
{"material": "amorphous SiO₂/largely crystalline HfO₂ with an oxide layer of 75% Y and 25% P", "family": "dipole layers between amorphous silica and largely crystalline hafnia", "design": {"dopant": "P", "codopant": "Y", "share": 75}, "added_cations_1e14_per_cm2": {"P": 1.81, "Y": 5.44}, "method": "Learned potentials made this structure. NEP89 quenched the two films, and PET-MAD relaxed them, and then, with every mass set to 25 u, melted the middle of the stack at 5000 K, held it at 3200 K for 4.5 ps, cooled it to 1400 K in 9 ps and then to 100 K, and relaxed it. r²SCAN in our DFT code at 500 eV (PAW, Γ point, dipole correction) then relaxed it for up to 12 steps, towards 0.12 eV/Å. Atoms tagged 0 stayed where the potentials put them, and those tagged 2 moved as one body. The undoped stacks' and crystalline oxides' values were calculated beforehand in our DFT code, with the same PAW files. A threshold shift is the vacuum step of a blank, which is the same stack with a layer of HfO₂, less this stack's. In trials with P alone, no chain of bonds joined the silica to the hafnia in 3 of 16 cells. The shift of such a cell is that of two separate faces with the oxide between them, and not of a bonded gate stack.", "check_against_measurements": {"summary": "This method missed its check against measured shifts twice. At first, against the stack with no layer, only three of La, Al, Y, Mg and Sc had the right sign, where four were asked. The blank was brought in after that, and Ti, Ta, Sr and three lanthanides were tried, the last with Y standing in for them in the melt. Differences between layers were then 0.32 V off (root mean square), where 0.25 was allowed and predicting no change gives 0.44. Against the blank, ten of the 11 shifts were too negative, and two of the three measured as positive weren't reproduced. The most negative shift was about twice the largest reported for it, and for the four new elements with negative measured shifts, differences were no better than predicting none. So the check supports a large change's direction, and not its size. Most measured doses are unknown, and two values are inferred from abstracts. The other elements, and the gap, thickness and energy, are unchecked.", "properties": {"threshold shift": {"bar": "missed, with differences between layers 0.32 V off, where 0.25 was allowed and predicting no change gives 0.44, and two of three measured positive shifts not reproduced", "least_change_taken_as_resolved": "0.75 V"}}}, "limits": "There is no silicon channel, gate metal or fixed charge, and the layer was put at the interface by hand. The potentials have no explicit long-range electrostatics. PET-MAD's energies favour large dipoles more than r²SCAN's do, so it probably exaggerates differences between layers. The slab's free faces can set its gap. The melt's height is fixed by an assumed volume for each oxide, which the added thickness mostly repeats.", "zero_of_the_shifts": "The blank only adds HfO₂ to HfO₂, which should shift nothing, yet its vacuum step lies 0.26 ± 0.05 V from that of the stack with no layer, for an unknown cause. So the zero of these shifts is unsure by about that much, and those from the blank were mostly more negative than the measured ones.", "cells": 128, "threshold_shift_V": {"mean": -0.339, "standard_error": 0.076}, "added_thickness_angstrom": {"mean": 2.918, "standard_error": 0.022}, "slab_gap_r2SCAN_plus_HSE06_opening_eV": {"mean": 5.026, "standard_error": 0.041}, "energy_per_cation_from_crystalline_oxide_eV": {"mean": -0.375, "standard_error": 0.032}, "single_cells_shifts_V": [0.48, -1.25, -0.29, -1.26, 0.0, 0.79, 0.06, -1.44, -0.68, 1.05, -1.39, -1.32, -0.69, -0.79, -0.38, 0.64, -3.01, -0.53, 1.47, -0.08, -0.81, -0.43, -0.64, -0.73, 0.29, -0.85, 0.11, -0.33, -0.82, 0.49, -1.9, -0.66, 0.15, -0.39, 2.09, 0.47, -0.49, -0.63, -0.04, 0.05, 1.81, 0.67, -1.18, -1.28, -1.56, 0.19, -0.06, -0.61, -0.04, 0.58, 0.23, -1.83, -1.62, -0.5, -0.42, 0.1, -1.25, -1.84, 0.51, -1.76, 0.29, -1.15, -0.08, -0.63, -0.7, -0.75, 0.56, 0.79, 0.4, 0.42, 1.27, -0.71, 0.47, -0.01, -0.94, -1.33, -0.16, -1.82, -0.64, -1.81, -0.64, -1.38, -0.21, -1.41, -0.24, -0.58, -0.58, -0.18, -1.02, -0.48, -1.53, 0.99, 0.49, 1.16, -1.72, 1.22, -0.53, -0.59, -0.65, -0.68, -0.03, -0.69, -0.25, -0.58, 0.21, -0.14, 0.04, -0.95, -0.42, -0.76, -0.51, -1.05, 0.91, -0.65, 0.93, 0.51, -0.56, -0.24, -0.25, -0.29, -1.75, 0.18, 0.45, -0.08, -0.57, 0.43, 0.07, 1.43], "report": "Means over 128 cells, each ± its standard error. Learned potentials melted, quenched and relaxed them, and r²SCAN relaxed their middles further.\nThreshold shift from the blank: −0.34 ± 0.08 V. Single cells scatter by 0.86 V, with quartiles of −0.77, −0.42 and +0.19 V.\nThat is a dipole of −0.12 ± 0.03 D for each added cation, counted positive where the hafnia's side is positive.\nFrom the stack with no layer, the shift would be −0.07 ± 0.08 V. The check against measurements didn't settle which zero is better.\nFormal ionic charges on the same atoms, with no electronic screening, would give −0.21 ± 0.30 V from the blank.\nIn 4 of the cells, HSE06 at fixed atoms moves the shift by +0.00 ± 0.01 V. That isn't included.\nNo measured shift was compared for P.\nMeasured with Y alone, in other stacks: −0.14 V for 0.1 nm of its oxide, and −0.22 V for 0.7 nm (Zheng et al., IEEE Transactions on Electron Devices, 2022).\nP: effective coordination number 3.9, with P–O bonds of 1.54 Å. Of its oxygens, 12% also bind Si and 44% Hf. Its depths have a standard deviation of 1.5 Å.\nY: effective coordination number 5.1, with Y–O bonds of 2.25 Å. Of its oxygens, 35% also bind Si and 56% Hf. Its depths have a standard deviation of 2.0 Å.\nAgainst the stack with no layer, Si–O–Si bridges change by −1.0 ± 0.2 a cell, and oxygens on just one Si by +2.1 ± 0.3. Against the blank, whose HfO₂ itself opens about two bridges, they change by +1.0 ± 0.2 and −2.0 ± 0.3.\nThickness added to the stack with no layer: +2.92 ± 0.02 Å. The melt was held 2.98 Å taller, by an assumed 41.1 Å³ for each added cation with its oxygen, so this thickness mostly repeats an input.\nGap of the whole slab: 5.03 ± 0.04 eV, against 5.09 in the blank. It is r²SCAN's mean of 3.97 eV, plus the 1.06 eV that HSE06 adds in 4 of the cells.\nIn r²SCAN the highest filled state lies 95% on O, with 26% in the two unmelted outer layers. In r²SCAN the lowest empty state lies 46% on O, 45% on Hf, 5% on Si, with 66% in the two unmelted outer layers. A state's shares are as our DFT code divides it among the atoms, and another division would give other shares.\nEnergy to take in a cation from P₂O₅ (space group 62, relaxed in r²SCAN in VASP) and Y₂O₃ (space group 206, relaxed in r²SCAN in VASP): −0.38 ± 0.03 eV. It includes what the fast quench leaves in the glass.\nIn trials with P alone, no chain of bonds joined the silica to the hafnia in 3 of 16 cells. The shift of such a cell is that of two separate faces with the oxide between them, and not of a bonded gate stack.\nr²SCAN's root mean square force on the melted atoms was 0.20 eV/Å before it relaxed them. The largest force left in a cell has a median of 0.10 eV/Å, and is at most 1.66.", "run_times": ["melt and quench of 2 cells with the learned potential PET-MAD, 64 runs (166 atoms): 2,109 to 5,119 s each on 4 vCPUs (AMD EPYC, Intel Xeon).", "r²SCAN relaxation in our DFT code, 128 runs (166 atoms): 110 to 1,414 s each on 16 vCPUs (AMD EPYC, Intel Xeon).", "HSE06 single point in our DFT code, 4 runs (166 atoms): 738 to 1,141 s each on 16 vCPUs (Intel Xeon)."]}